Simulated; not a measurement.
{"formula": "MnPd7Ge2", "space_group": "I4/mmm", "property": "orbital make-up of the electronic states", "method": {"name": "r²SCAN, with Löwdin's projections of the states", "program": "our DFT code", "known_error": "In our tests on 61 crystals, our DFT code and VASP agreed within 0.05 eV on a centre and 1 point on a share nine times in ten, but another choice of orbitals often changes a share by 10 to 60% of itself, and typically moves a centre by 0.1 eV, or by 0.3 for an early metal's d and 0.7 for a metal's p."}, "notes": ["Our DFT code projects the states on free atoms' orbitals, made orthogonal by Löwdin's method, and our own script averages over energy, so counts and shares are approximate.", "A shell's centre is the mean energy of the middle 80% of its filled states, over all its element's atoms, and its marks are the means around their 10% and 90% points. Its count includes its share of the bonds, so a formally empty shell has one too.", "Energies are from the Fermi level, and states are counted down to −12 eV, or −17 for Ge 4s and Ge 4p. A shell may have gaps between its marks, so its centre is a mean and needn't be a level. Weight in a distant band can pull a mark far out, and the centre too.", "Densities of states are of both spins, and are converged to about 5%, except beside narrow peaks and in dips. Those at the Fermi level are averaged over about 0.1 eV, so beside a steep edge they take in its tail.", "The rest of the states lies in shells that aren't named, such as most elements' outer s, or in no orbital, as between the atoms. Most metals' empty p shells aren't projected on, so their neighbours' counts and shares take in part of that weight.", "The remaining notes are on the crystal's structure and ground state.", "r²SCAN can give a metal moments that are too large, or that the real one lacks, and can choose the wrong order."], "structure": {"cell": {"a": 4.004, "c": 19.688}, "sites": [["Mn", "2a", 0, 0, 0], ["Pd", "2b", 0, 0, 0.5], ["Pd", "4d", 0, 0.5, 0.25], ["Pd", "8g", 0, 0.5, 0.0986], ["Ge", "4e", 0, 0, 0.3282]], "relaxed_in": "r²SCAN", "starting_structure": "a calculated one from the Alexandria database"}, "values": {"filled_shells": {"Mn 3d": {"electrons_per_atom": 5.4, "centre_eV": -3.04, "lower_mark_eV": -4.6, "upper_mark_eV": -1.3}, "Pd 4d": {"electrons_per_atom": 9.3, "centre_eV": -3.12, "lower_mark_eV": -5.1, "upper_mark_eV": -1.3}, "Ge 4s": {"electrons_per_atom": 1.4, "centre_eV": -9.53, "lower_mark_eV": -10.7, "upper_mark_eV": -2.4}, "Ge 4p": {"electrons_per_atom": 2.7, "centre_eV": -4.34, "lower_mark_eV": -6.0, "upper_mark_eV": -1.0}}, "states_at_the_fermi_level_per_eV_per_atom": 0.33, "mean_states_per_eV_per_atom_in_ranges_from_the_fermi_level": {"−1.5 to 0 eV": 0.73, "−0.3 to 0 eV": 0.28, "0 to 0.3 eV": 0.28, "0 to 1.5 eV": 0.33}, "shares_at_the_fermi_level_percent": {"Pd 4d": 41, "Ge 4p": 23, "Mn 3d": 6, "Ge 4s": 4, "the rest": 26}, "states_at_the_fermi_level_per_eV_per_atom_of_its_element": {"Mn 3d": 0.18, "Pd 4d": 0.19, "Ge 4s": 0.073, "Ge 4p": 0.37}}, "ground_state": {"method": "r²SCAN", "program": "our DFT code", "energy_above_hull_meV_per_atom": 15, "magnetic_order": "antiferromagnetic"}, "notes_on_the_results": {"notes": ["Within 1.5 eV of the Fermi level the density of states, per eV and atom and averaged over about 0.1 eV, is highest (1.46) at −1.40 eV. Within 1.5 eV of the Fermi level it is lowest (0.21) at −0.25 eV."]}, "run_times": {"this_property": ["Our DFT code, r²SCAN single point with density of states (20 atoms, 243 k-points, 1,024-point k-mesh for the density of states, spin-polarised): 62 s on 16 vCPUs (AMD EPYC)."]}}